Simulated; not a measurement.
{"formula": "La2Ir3Al9", "space_group": "C2/c", "property": "relaxed structure and formation energy", "method": {"name": "r²SCAN", "program": "dft", "known_error": "On alloys and other crystals with few anions or none in our tests, it missed measured formation enthalpies by 0.05 eV per atom and volumes by 1.5% on average. Its competing phases and elements may have used any of our builds. Put on one zero, their energies agreed within 0.13 meV per atom in nine of ten, but about one magnetic run in fifty ended in another state."}, "notes": ["A learned potential took the relaxation's first steps, and DFT finished it. No distortion of lower symmetry was looked for, except any that an order of spins or orbitals brings, so the crystal may be unstable against one.", "The values with spin–orbit coupling rest on a further run, with no atom moved. All the others leave it out.", "The hull is built from a list of measured and predicted phases of these elements, in the same method. Most of those were relaxed by a learned potential and then loosely by DFT, which in a few left the potential's cell as it was.", "In our tests the cohesive energies of 22 transition metals missed by 0.4 eV per atom on average, and a compound carries its elements' errors in proportion.", "The states at the Fermi level are averaged over about 0.1 eV.", "A label such as Ir1 counts that element's sites, in the structure's order.", "The formation energy is relative to double hcp La, fcc Ir and fcc Al."], "values": {"formation_energy_eV_per_atom": -0.884, "energy_above_hull_meV_per_atom": 0, "cohesive_energy_eV_per_atom": 5.28, "band_gap_eV": 0.0, "states_at_fermi_level_per_eV_per_atom": 0.35, "unenhanced_sommerfeld_coefficient_mJ_per_K2_per_mol_of_atoms": 0.83, "density_g_per_cm3": 7.45, "volume_Å3_per_atom": 17.47, "magnetic_order": "none", "formation_energy_with_spin_orbit_eV_per_atom": -0.881, "band_gap_with_spin_orbit_eV": 0.0, "states_at_fermi_level_with_spin_orbit_per_eV_per_atom": 0.35, "dimensions_of_bonding": 3, "is_polar": false, "nearest_neighbours_Å": {"Ir–Al": 2.6, "La–Al": 3.08}, "neighbours": {"La": "11 Al at 3.08 to 3.22 Å and 6 Ir at 3.46 to 3.53 Å", "Ir1 and Ir2": "8 Al at 2.60 to 2.63 Å and 4 La at 3.46 to 3.53 Å", "Al1": "2 Ir at 2.62 Å, 6 Al (2 at 2.71, 2 at 2.81 and 2 at 2.98 Å) and 2 La at 3.16 Å", "Al2 and Al5": "3 Ir at 2.61 to 2.63 Å, 5 Al at 2.75 to 2.94 Å and 3 La at 3.08 to 3.12 Å", "Al3": "3 Ir (1 at 2.60 and 2 at 2.62 Å), 8 Al at 2.67 to 3.28 Å and 2 La at 3.21 and 3.22 Å", "Al4": "2 Ir at 2.61 and 2.63 Å, 8 Al at 2.71 to 3.28 Å and 2 La at 3.13 and 3.18 Å [distorted icosahedron]"}, "lowest_mixture_of_other_formulas": [{"formula": "LaIrAl4", "space_group": "Pmma", "share_of_atoms": 0.704, "formation_energy_eV_per_atom": -0.752, "structure_is_by_analogy": true}, {"formula": "La2Ir9Al16", "space_group": "Immm", "share_of_atoms": 0.276, "formation_energy_eV_per_atom": -0.94, "structure_is_by_analogy": true}, {"formula": "LaIrAl2", "space_group": "Cmcm", "share_of_atoms": 0.02, "formation_energy_eV_per_atom": -0.871, "structure_is_by_analogy": true}], "energy_above_that_mixture_meV_per_atom": -78}, "structure": {"cell": {"a": 13.29, "b": 7.614, "c": 10.646, "beta": 114.72}, "sites": [["La", "8f", 0.1684, 0.0833, 0.2491], ["Ir", "4c", 0.25, 0.25, 0], ["Ir", "8f", 0.0852, 0.2443, 0.5007], ["Al", "4e", 0, 0.3749, 0.25], ["Al", "8f", 0.0599, 0.0872, 0.9283], ["Al", "8f", 0.0973, 0.4166, 0.0456], ["Al", "8f", 0.1018, 0.3181, 0.7478], ["Al", "8f", 0.2243, 0.4185, 0.432]], "relaxed_in": "r²SCAN", "before_relaxation": {"source": "a calculated one from the Alexandria database", "space_group": "C2/c", "cell": {"a": 13.352, "b": 7.651, "c": 10.677, "beta": 114.81}, "sites": [["La", "8f", 0.1687, 0.0831, 0.2495], ["Ir", "4c", 0.25, 0.25, 0], ["Ir", "8f", 0.0852, 0.2442, 0.5009], ["Al", "4e", 0, 0.3738, 0.25], ["Al", "8f", 0.0596, 0.0861, 0.9276], ["Al", "8f", 0.0982, 0.4163, 0.0477], ["Al", "8f", 0.1021, 0.3179, 0.7478], ["Al", "8f", 0.2242, 0.4183, 0.4308]]}}, "notes_on_the_results": {"notes": ["Another structure of this formula, one from the Materials Project in space group Cmcm, lies 2 meV per atom below the crystal, which counts as a tie, and has nearly the same volume.", "No lower state came from starting with parallel spins."]}, "run_times": {"relaxation_and_ground_state": ["The learned potential PET-MAD, first guess at the structure, which DFT may not use (28 atoms): 13 s on 4 vCPUs (AMD EPYC).", "r²SCAN single point, 5 runs (28 atoms): from 11 s (72 k-points, light settings) to 46 s (72 k-points, spin-polarised, light settings) on 16 vCPUs, summing to 2.1 min.", "r²SCAN relaxation (28 atoms, 100 k-points, 5 steps): 24 s on 16 vCPUs (Intel Xeon).", "r²SCAN single point with band energies (28 atoms, 100 k-points, bands at 154 k-points): 25 s on 16 vCPUs (AMD EPYC).", "r²SCAN single point with density of states (28 atoms, 48 k-points, 384-point k-mesh for the density of states): 32 s on 16 vCPUs (Intel Xeon).", "r²SCAN+SOC single point with density of states (28 atoms, 48 k-points, 384-point k-mesh for the density of states): 1.9 min on 16 vCPUs (Intel Xeon).", "Together these used 86 vCPU-minutes."]}}